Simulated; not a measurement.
{"formula": "CuWO4", "space_group": "P-1", "property": "the elastic constants, and the bulk, shear and Young's moduli", "method": {"name": "small strains, starting from the crystal as relaxed in r²SCAN+U (U = 3 eV on Cu and 3 eV on W)", "program": "our DFT code", "run_in": "r²SCAN+U", "as_run": ["Our DFT code strained the relaxed crystal, in r²SCAN+U."], "by_quantity": ["bulk modulus: r²SCAN+U, Hill's mean"], "in_general": "The cell is strained slightly along each independent direction, its atoms are relaxed, and the elastic constants are read from the stresses, in the ground state's own method and magnetic order. The moduli are Hill's means for a dense polycrystal at 0 K. They say how a perfect crystal gives at first, and nothing of when it yields or breaks. Our DFT code, VASP or ABINIT gives the forces and stresses, and our own scripts fit the constants to them. Outside our DFT code they also relax the atoms, and they correct VASP's stress for its cutoff."}, "notes": ["Our DFT code strained the relaxed crystal, in r²SCAN+U."], "caution": "Some of these results are doubtful; see the notes after them.", "values": {"bulk_modulus_in_GPa": 125, "shear_modulus_in_GPa": 58, "Young's_modulus_in_GPa": 151}, "structure": {"cell": {"a": 4.719, "b": 4.881, "c": 5.863, "alpha": 88.02, "beta": 82.64, "gamma": 87.22}, "sites": [["Cu", "2i", 0.0049, 0.2466, 0.3426], ["W", "2i", 0.4801, 0.2547, 0.827], ["O", "2i", 0.2355, 0.9035, 0.3803], ["O", "2i", 0.2496, 0.4276, 0.6477], ["O", "2i", 0.2843, 0.9474, 0.9099], ["O", "2i", 0.2858, 0.4298, 0.1191]], "relaxed_in": "r²SCAN+U (U = 3 eV on Cu and 3 eV on W)", "starting_structure": "a measured one from the Crystallography Open Database"}, "notes_on_the_results": {"notes": ["Elastic constants in GPa (atoms relaxed under strains of about 1%, x along a and y in the plane of a and b): C₁₁ = 199, C₁₂ = 112, C₁₃ = 110, C₂₂ = 294, C₂₃ = 116, C₃₃ = 199, C₄₄ = 78.4, C₅₅ = 53.8, C₆₆ = 74.6, C₁₄ = −6.3, C₁₅ = −51.0, C₁₆ = −36.8, C₂₄ = −21.4, C₂₅ = −23.7, C₂₆ = −53.5, C₃₄ = −26.6, C₃₅ = −42.5, C₃₆ = −15.1, C₄₅ = 5.7, C₄₆ = 1.7, C₅₆ = 0.4.", "A polycrystal, by Hill's mean: bulk modulus 125 GPa, shear modulus 58.3 GPa, Young's modulus 151 GPa, Poisson's ratio 0.30. The crystal is so anisotropic that the mean is only a rough guide, since Reuss's and Voigt's bounds put the bulk modulus between 97.5 and 152 GPa."]}, "run_times": {"this_calculation": ["Our DFT code, r²SCAN+U relaxation in a fixed cell for the elastic constants, 3 runs (24 atoms, 72 k-points, spin-polarised): from 4 s (2 steps) to 6 s (5 steps) on one H100 GPU, summing to 16 s.", "Our DFT code, r²SCAN+U relaxation in a fixed cell for the elastic constants, 10 runs (24 atoms, 72 k-points, spin-polarised): from 24 s (5 steps) to 62 s (6 steps) on 16 vCPUs, summing to 7.0 min.", "Together these used 1.9 vCPU-hours and 16 s of an H100."]}}